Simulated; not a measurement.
{"formula": "CaNbVO6", "space_group": "P-31c", "property": "relaxed structure and formation energy", "method": {"name": "r²SCAN", "program": "dft", "known_error": "On oxides and halides in our tests, it missed measured formation enthalpies by 0.07 eV per atom and volumes by 1% on average. Its competing phases and elements may have used any of our builds. Put on one zero, their energies agreed within 0.13 meV per atom in nine of ten, but about one magnetic run in fifty ended in another state."}, "notes": ["A learned potential took the relaxation's first steps, and DFT finished it. No distortion of lower symmetry was looked for, except any that an order of spins or orbitals brings, so the crystal may be unstable against one.", "The hull is built from a list of measured and predicted phases of these elements, in the same method. Most of those were relaxed by a learned potential and then loosely by DFT, which in a few left the potential's cell as it was.", "In our tests the cohesive energies of 22 transition metals missed by 0.4 eV per atom on average, and a compound carries its elements' errors in proportion.", "The formation energy is relative to fcc Ca, bcc Nb, bcc V and O₂ molecules.", "Our list of phases has no other structure of this formula, so none was compared.", "In our tests on thirteen oxides of pentavalent V, the gap in r²SCAN was from 13% narrower than the measured one to 30% wider, and more often wider."], "values": {"formation_energy_eV_per_atom": -2.891, "energy_above_hull_meV_per_atom": 85, "cohesive_energy_eV_per_atom": 6.25, "band_gap_eV": 2.45, "gap_is_direct": false, "least_direct_gap_eV": 2.53, "density_g_per_cm3": 4.14, "volume_Å3_per_atom": 12.48, "magnetic_order": "none", "dimensions_of_bonding": 3, "is_polar": false, "nearest_neighbours_Å": {"V–O": 1.87, "Nb–O": 1.98, "Ca–O": 2.38}, "neighbours": {"Ca": "6 O at 2.38 Å [CaO₆ octahedron]", "Nb": "6 O at 1.98 Å [NbO₆ octahedron, angles 78 to 95°]", "V": "6 O at 1.87 Å [VO₆ octahedron, angles 83 to 95°]", "O": "1 V at 1.87 Å, 1 Nb at 1.98 Å (V–O–Nb 100°) and 1 Ca at 2.38 Å"}, "shortest_distances_of_other_pairs_Å": {"Nb–V": 2.94, "Ca–Nb": 3.86, "Ca–V": 3.86}, "lowest_mixture_of_other_formulas": [{"formula": "Ca2V2O7", "space_group": "P-1", "share_of_atoms": 0.407, "formation_energy_eV_per_atom": -3.016, "structure_is_from": "the Materials Project"}, {"formula": "CaNb2O6", "space_group": "Pbcn", "share_of_atoms": 0.333, "formation_energy_eV_per_atom": -3.127, "structure_is_from": "the Materials Project"}, {"formula": "NbVO5", "space_group": "Pnma", "share_of_atoms": 0.259, "formation_energy_eV_per_atom": -2.718, "structure_is_from": "the Materials Project"}], "energy_above_that_mixture_meV_per_atom": 85}, "structure": {"cell": {"a": 5.1, "c": 9.973}, "sites": [["Ca", "2b", 0, 0, 0], ["Nb", "2c", "1/3", "2/3", 0.25], ["V", "2d", "2/3", "1/3", 0.25], ["O", "12i", 0.0154, 0.3804, 0.644]], "relaxed_in": "r²SCAN", "before_relaxation": {"source": "a calculated one from the Alexandria database", "space_group": "P-31c", "cell": {"a": 5.177, "c": 10.113}, "sites": [["Ca", "2b", 0, 0, 0], ["Nb", "2c", "1/3", "2/3", 0.25], ["V", "2d", "2/3", "1/3", 0.25], ["O", "12i", 0.0154, 0.379, 0.6437]]}}, "notes_on_the_results": {"notes": ["Through its 6 O, Ca shares corners with 6 Nb and 6 V. Through its 6 O, Nb shares edges with 3 V, and corners with 6 Ca. Through its 6 O, V shares edges with 3 Nb, and corners with 6 Ca.", "No moments survive from a start with parallel spins.", "The band gap is indirect, from a point near k = (0.37, 0, 0) to a point near k = (0.32, 0.32, 0.47). The least direct gap lies at Γ. Here k is in the reciprocal axes of the conventional cell."]}, "run_times": {"relaxation_and_ground_state": ["The learned potential PET-OMat, first guess at the structure, which DFT may not use (18 atoms): 9 s on 4 vCPUs (AMD EPYC).", "r²SCAN single point, 2 runs (18 atoms): 11 s (48 k-points, spin-polarised) and 17 s (256 k-points) on 4 vCPUs (AMD EPYC).", "r²SCAN relaxation (18 atoms, 48 k-points, 6 steps): 14 s on 4 vCPUs (AMD EPYC).", "r²SCAN single point with band energies (18 atoms, 48 k-points, bands at 52 k-points): 8 s on 16 vCPUs (AMD EPYC).", "r²SCAN single point with band energies, 2 runs (18 atoms, 48 k-points): 10 s (bands at 21 k-points) and 12 s (bands at 34 k-points) on 4 vCPUs (AMD EPYC).", "Together these used 7.0 vCPU-minutes."]}}